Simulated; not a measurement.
{"formula": "CrTiO4(SO4)", "space_group": "P1", "property": "band gap", "method": {"name": "HSE06, without phonons or spin–orbit coupling, but for the values that name the coupling", "program": "dft", "known_error": "We have no test on chromates, and in our tests on 35 oxides of other early transition metals with wide gaps, HSE06 lay 1.0 eV above the measured edge of absorption on average."}, "notes": ["The chromate ion also absorbs light below this gap, by an excitation within the ion, so the gap is no edge of absorption.", "Coordinates of k are in the reciprocal axes of the conventional cell."], "caution": "The crystal's structure or ground state is in some doubt; see the notes after the results.", "values": {"band_gap_eV": 3.08, "gap_type": "indirect, but nearly direct", "valence_top_at": "Γ", "conduction_bottom_at": "zone-boundary point k = (0, 0.5, −0.5)", "least_direct_gap_eV": 3.09, "least_direct_gap_at": "zone-boundary point k = (0, 0.5, −0.5)", "band_gap_with_spin_orbit_eV": 3.08}, "structure": {"cell": {"a": 8.6, "b": 8.631, "c": 8.843, "alpha": 116.55, "beta": 91.44, "gamma": 119.31}, "sites": [["Cr", "1a", 0, 0, 0], ["Cr", "1a", 0.0614, 0.5901, 0.4978], ["Cr", "1a", 0.7589, 0.0004, 0.478], ["Ti", "1a", 0.1661, 0.0854, 0.6657], ["Ti", "1a", 0.3738, 0.4878, 0.3043], ["Ti", "1a", 0.8637, 0.4965, 0.8261], ["S", "1a", 0.2373, 0.5316, 0.9768], ["S", "1a", 0.4891, 0.2998, 0.5007], ["S", "1a", 0.5379, 0.2879, -0.0092], ["O", "1a", 0.0024, 0.5693, 0.669], ["O", "1a", 0.0512, 0.9905, 0.8185], ["O", "1a", 0.0905, 0.579, 0.9769], ["O", "1a", 0.1627, 0.8374, 0.5483], ["O", "1a", 0.1946, 0.1839, 0.1741], ["O", "1a", 0.1596, 0.3351, 0.8001], ["O", "1a", 0.213, 0.5217, 0.4423], ["O", "1a", 0.2288, 0.4764, 0.1163], ["O", "1a", 0.3015, 0.1954, 0.5271], ["O", "1a", 0.4071, 0.2446, 0.8403], ["O", "1a", 0.4183, 0.6977, 0.0061], ["O", "1a", 0.5111, 0.154, 0.3601], ["O", "1a", 0.4998, 0.4633, 0.4716], ["O", "1a", 0.4916, 0.1042, -0.0129], ["O", "1a", 0.5389, 0.4474, 0.1574], ["O", "1a", 0.5481, 0.7795, 0.4173], ["O", "1a", 0.6358, 0.4229, 0.6757], ["O", "1a", 0.7286, 0.4015, 0.973], ["O", "1a", 0.7795, 0.0466, 0.3266], ["O", "1a", 0.7911, 0.2039, 0.6609], ["O", "1a", 0.8503, 0.0527, 0.0241], ["O", "1a", 0.8818, 0.4502, 0.3359], ["O", "1a", 0.914, 0.7632, 0.9726], ["O", "1a", 0.9273, 0.9637, 0.5144]], "relaxed_in": "r²SCAN", "starting_structure": "a calculated one from the Materials Project"}, "ground_state": {"method": "r²SCAN", "program": "dft", "energy_above_hull_meV_per_atom": 26, "band_gap_eV": 2.0, "magnetic_order": "none"}, "notes_on_the_results": {"notes": ["Spin–orbit coupling doesn't change the gap in r²SCAN on this structure, and so is taken not to change HSE06's.", "The remaining notes are on the crystal's structure and ground state.", "The crystal's relaxation moved far from the starting structure."]}, "run_times": {"this_property": ["HSE06 single point with band energies (33 atoms, 3×3×3 k-mesh, bands at 8 k-points): 51 s on 32 vCPUs (AMD EPYC).", "r²SCAN+SOC single point with band energies (33 atoms, 3×3×3 k-mesh, with a search for the band edges over many further k-points): 3.0 min on 16 vCPUs (AMD EPYC).", "Together these used 76 vCPU-minutes.", "Of these, the runs added for a study of the band edges with spin–orbit coupling (methods run: r²SCAN+SOC) used 49 vCPU-minutes.", "A calculation may also rest on runs that weren't added for it."]}}